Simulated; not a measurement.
{"formula": "CsBa2MoF8", "space_group": "P2/m", "property": "refractive index and optical absorption", "method": {"name": "r²SCAN+U by independent particles, moved to HSE06's gap, without excitons, local fields, phonons or spin–orbit coupling", "program": "dft", "known_error": "We have no test on magnets, and in our tests on 54 other crystals with direct gaps over 1.2 eV, it missed the refractive index measured below the gap by 3% on average."}, "notes": ["In a magnet one shift for all transitions is crude, and those within an ion's own shell, which colour many such crystals, are missing.", "The onsets share the error of HSE06's gap. In our one test on a magnet of a 4d or 5d metal HSE06's gap was about 2 eV wider than the measured one, and in 44 magnetic insulators of 3d metals it missed by 0.7 eV on average.", "The remaining notes are on the crystal's structure and ground state.", "The gap in r²SCAN+U may be too narrow, but a U on Mo or W can also open a gap in a crystal that is really a metal.", "r²SCAN+U can choose the wrong magnetic order, or give one to a crystal that really has none."], "caution": "Some of these results are doubtful; see the notes after them.", "structure": {"cell": {"a": 4.628, "b": 8.482, "c": 5.87, "beta": 98.91}, "sites": [["Cs", "1a", 0, 0, 0], ["Ba", "2l", 0.5, 0.258, 0.5], ["Mo", "1b", 0, 0.5, 0], ["F", "2m", 0.4299, 0, 0.7117], ["F", "2n", 0.4044, 0.5, 0.2095], ["F", "4o", 0.0568, 0.3197, 0.7657]], "relaxed_in": "r²SCAN+U (U = 2.7 eV on Mo)", "starting_structure": "a calculated one from the Alexandria database"}, "values": {"refractive_index_at_long_wavelengths": 1.57, "electronic_permittivity": 2.47, "refractive_index_at_589_nm": 1.58, "refractive_index_at_589_nm_by_polarisation": {"at 25° from a": 1.56, "at 34° from c": 1.59, "along b": 1.6}, "birefringence_at_long_wavelengths": 0.033, "birefringence_at_589_nm": 0.035, "abbe_number": 62, "onset_of_direct_absorption_at_1_per_μm_eV": 6.7, "onset_above_band_gap_eV": 2.15, "onset_of_direct_absorption_at_10_per_μm_eV": 7.91, "direct_absorption_at_589_nm_per_μm": 0, "efficiency_of_an_ideal_solar_cell_0.5_μm_thick_by_direct_absorption_percent": 0.0}, "ground_state": {"method": "r²SCAN+U", "program": "dft", "energy_above_hull_meV_per_atom": 66, "magnetic_order": "antiferromagnetic"}, "notes_on_the_results": {"notes": ["Every transition is moved down by 0.06 eV, which makes the least direct gap 4.60 eV, as in HSE06. The band gap in HSE06 is 4.55 eV, and without phonons nothing is absorbed between the two.", "The transition across r²SCAN+U's least direct gap is forbidden or nearly so: its Kane energy 2|p|²/m is under 0.01 eV. No transition at that point up to 3.0 eV higher has a mean Kane energy of 1 eV.", "Direct absorption that is under 1 per μm, but can still matter in a thick piece, begins at the least direct gap of 4.60 eV.", "Some polarisation reaches 1 per μm at 5.12 eV, but from 5.40 to 6.19 eV none does, and only at 7.05 eV do they all. The first polarisation lies along a and the last along b, 90° apart. In between, the strongest absorption falls back to 0.32 per μm, at 5.48 eV.", "Up to 12 eV, the mean ε₂, smoothed by 0.1 eV, has peaks of 2.4 at 9.5 eV and 2.8 at 10.7 eV.", "A weaker band lies below the main absorption, and the onset at 1 per μm may be either's."]}, "run_times": {"this_property": ["HSE06 single point with band energies (24 atoms, 12 k-points, bands at 3 k-points, spin-polarised): 36 s on 16 vCPUs (Intel Xeon).", "PBEsol+U single point (24 atoms, 6 k-points, spin-polarised): 11 s on 4 vCPUs (Intel Xeon).", "HSE06 single point (24 atoms, 12 k-points, spin-polarised): 32 s on 16 vCPUs (Intel Xeon).", "r²SCAN+U single point with independent-particle optics (24 atoms, 96 k-points, 218 bands, k·p interpolation between the k-points, spin-polarised): 1.9 min on 16 vCPUs (Intel Xeon).", "r²SCAN+U single point with independent-particle optics (24 atoms, 96 k-points, 1 k-point for the optics, 83 empty bands, spin-polarised): 38 s on 16 vCPUs (Intel Xeon).", "Together these used 60 vCPU-minutes."]}}